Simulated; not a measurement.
{"material": "Sr₀.₅Ca₀.₅Zr₀.₅Ti₀.₅O₃/KTaO₃ on KTaO₃(001)", "family": "junctions of perovskite oxides", "design": {"substrate": "KTaO3", "face": "001", "first": "Sr0.5Ca0.5Zr0.5Ti0.5O3", "second": "KTaO3"}, "junction": "Sr₀.₅Ca₀.₅Zr₀.₅Ti₀.₅O₃/KTaO₃ on KTaO₃(001)", "structure": "perovskite", "substrate": "KTaO₃", "face": "(001)", "method": {"program": "dft", "version": "0.2.0 for most permittivities and relaxations of superlattices", "settings": "PAW at 520 eV. Each layer is relaxed in r²SCAN as a strained bulk crystal. Its band edges are those of a dielectric-dependent hybrid, which is PBE0 with its share of exact exchange set once to the inverse of the layer's electronic permittivity in r²SCAN. r²SCAN adds the shifts from a finer k-mesh and from spin–orbit coupling. The potentials at the atoms of an r²SCAN superlattice line up the two layers, whose middles are held while the interfaces relax, and the barriers are the mean of its two interfaces'."}, "check_against_measurements": {"summary": "The barrier for holes was compared with five measured junctions (Schafranek et al., 2011; Treske et al., 2015; Baniecki et al., 2017; Kim et al., 2019; Hoffmann et al., 2026), which are too few for a verdict. Two of the five are photoemission values that their authors think 0.3 and 0.4 eV too small, and two more junctions were left out since laboratories disagree. Its mean error was 0.58 eV in a value, more than the measured values' mean size of 0.34 eV, and 0.43 eV in a change between two junctions, which beats predicting no change (0.73 eV) only through one of the five. Two barriers calculated as 1.1 eV were measured as 0.16 and 0.30 eV, and one calculated as −0.54 eV as 0.15 eV. HSE06, which hadn't been chosen beforehand, did better on the same five, with 0.37 eV in a value and 0.16 eV in a change. The barrier for electrons did worse than predicting no change, with a mean error of 1.2 eV on six junctions, whose values were derived from valence offsets and gaps, or from tunnelling fits that their authors call underestimates (Kim et al., 2017 and 2019; Cho et al., 2021). Alloys and the gaps are unchecked.", "properties": {"barrier for holes": {"bar": "missed, with too few cases, an error in a change of 0.43 eV, against a bar of 0.35 and 0.73 for predicting no change, and an error in a value of 0.58 eV, against a bar of 0.17", "least_change_taken_as_resolved": "0.75 eV"}}, "failed": {"barrier for electrons": "an error in a change of 0.83 eV, against a bar of 0.13 and 0.27 for predicting no change"}}, "warnings": "An alloy is one small ordered cell, the interfaces are undoped, and the atoms don't vibrate. Whether a layer could be grown, or would relax its strain, separate or take another structure, is untested. Each bulk layer keeps a centre of inversion, so a ferroelectric is calculated unpolarised. The superlattice's free planes can polarise. In five junctions with a titanate, barring their moves in the plane changed the r²SCAN line-up by up to 0.05 eV. Relaxed in the DFT code's r²SCAN, eleven alloys' lattice constants lay from 0.1% below to 0.8% above the interpolated ones, so an alloy's strains can be out by that much. Two B cations in equal amounts are in rock-salt order, whose gap may be far from a random alloy's. The layers share an AO plane at one interface and a BO₂ plane at the other, and the barriers are the mean of the two. Those planes leave no charge even where the cations' valences differ, so any electron gas is left out.", "definitions": "The barrier for electrons is the second layer's conduction edge less the first's, and that for holes is the first's valence edge less the second's. Of the four methods, the last is the result, and the only one that the check against measurements speaks of. The substrate only sets the lattice in the plane. Strain is positive under tension, against a lattice that in an alloy is interpolated linearly between calculated ones.", "barriers_from_the_first_layer_into_the_second_eV": {"r²SCAN": {"electrons": -0.512, "holes": -0.09}, "HSE06": {"electrons": -0.669, "holes": -0.102}, "dielectric-dependent hybrid": {"electrons": -0.643, "holes": -0.121}, "that hybrid with spin–orbit coupling": {"electrons": -0.788, "holes": -0.121}}, "calculated_alignment": "straddling (type I)", "layers": [{"material": "Sr₀.₅Ca₀.₅Zr₀.₅Ti₀.₅O₃", "is_an_ordered_model_of_an_alloy": true, "strains_along_the_cell_vectors_in_the_plane_percent": [0.73, 0.73], "principal_strains_in_the_plane_percent": [0.73, 0.73], "strain_along_the_growth_percent": -0.19, "mean_bonds_A": {"Zr–O": 2.094, "Ti–O": 1.975}, "mean_B_O_B_angles_degrees": {"in the plane": 156.4, "across the plane": 155.0}, "electronic_permittivity_r2scan": 4.86, "share_of_exact_exchange": 0.206, "orbitals_of_the_edges_r2scan": {"valence": {"O 2p": 0.992}, "conduction": {"O 2p": 0.032, "Zr 4d": 0.266, "Ti 3d": 0.699}}, "gap_eV": {"r²SCAN": 3.227, "HSE06": 4.349, "dielectric-dependent hybrid": 4.686, "that hybrid with spin–orbit coupling": 4.684}, "structure_before_relaxing_A": {"symbols": ["O", "O", "O", "O", "O", "O", "O", "O", "O", "O", "O", "O", "Zr", "Ti", "Ti", "Zr", "Sr", "Ca", "Sr", "Ca"], "cell": [[5.643, 0.0, 0.0], [0.0, 5.643, 0.0], [0.0, 0.0, 7.88841]], "positions": [[1.269675, 1.551825, -0.197196], [4.091175, 1.269675, 0.197196], [1.551825, 4.373325, -0.197196], [4.373325, 4.091175, 0.197196], [0.282171, 0.0, 1.972103], [2.539329, 2.8215, 1.972103], [1.269675, 1.551825, 4.141401], [4.091175, 1.269675, 3.747009], [1.551825, 4.373325, 4.141401], [4.373325, 4.091175, 3.747009], [-0.282171, 0.0, 5.916308], [3.103671, 2.8215, 5.916308], [0.0, 0.0, 0.0], [2.8215, 2.8215, 0.0], [0.0, 0.0, 3.944205], [2.8215, 2.8215, 3.944205], [2.8215, 0.0, 1.972103], [0.0, 2.8215, 1.972103], [2.8215, 0.0, 5.916308], [0.0, 2.8215, 5.916308]]}, "structure_after_relaxing_A": {"symbols": ["O", "O", "O", "O", "O", "O", "O", "O", "O", "O", "O", "O", "Zr", "Ti", "Ti", "Zr", "Sr", "Ca", "Sr", "Ca"], "cell": [[5.643, 0.0, 0.0], [0.0, 5.643, 0.0], [-0.013618, 0.017653, 7.907627]], "positions": [[1.228342, 1.68168, 7.532312], [3.989539, 1.255243, 0.215977], [1.639843, 4.405411, 7.69165], [4.40104, 3.978973, 0.375315], [0.352003, 0.231513, 2.039672], [2.366662, 2.796688, 1.914749], [1.138871, 1.60407, 4.324027], [4.072222, 1.177675, 3.746176], [1.557159, 4.482978, 4.161451], [4.49051, 4.056583, 3.5836], [5.277379, -0.213859, 5.867955], [3.26272, 2.863965, 5.992878], [0.0, 0.0, 0.0], [2.8215, 2.8215, 0.0], [-0.006809, 0.008827, 3.953814], [2.814691, 2.830327, 3.953814], [2.847805, -0.14319, 1.973591], [-0.024208, 2.641566, 1.987914], [2.781577, 0.160843, 5.934036], [0.01059, 3.019088, 5.919714]]}}, {"material": "KTaO₃", "is_an_ordered_model_of_an_alloy": false, "strains_along_the_cell_vectors_in_the_plane_percent": [0.0, 0.0], "principal_strains_in_the_plane_percent": [0.0, 0.0], "strain_along_the_growth_percent": -0.0, "mean_bonds_A": {"Ta–O": 1.995}, "mean_B_O_B_angles_degrees": {"in the plane": 180.0, "across the plane": 180.0}, "electronic_permittivity_r2scan": 4.91, "share_of_exact_exchange": 0.204, "orbitals_of_the_edges_r2scan": {"valence": {"O 2p": 1.0}, "conduction": {"Ta 5d": 1.0}}, "gap_eV": {"r²SCAN": 2.626, "HSE06": 3.579, "dielectric-dependent hybrid": 3.922, "that hybrid with spin–orbit coupling": 3.775}, "structure_before_relaxing_A": {"symbols": ["O", "O", "O", "O", "O", "O", "O", "O", "O", "O", "O", "O", "Ta", "Ta", "Ta", "Ta", "K", "K", "K", "K"], "cell": [[5.643, 0.0, 0.0], [0.0, 5.643, 0.0], [0.0, 0.0, 7.98]], "positions": [[1.269675, 1.551825, -0.19951], [4.091175, 1.269675, 0.19951], [1.551825, 4.373325, -0.19951], [4.373325, 4.091175, 0.19951], [0.282136, 0.0, 1.995], [2.539364, 2.8215, 1.995], [1.269675, 1.551825, 4.18951], [4.091175, 1.269675, 3.79049], [1.551825, 4.373325, 4.18951], [4.373325, 4.091175, 3.79049], [-0.282136, 0.0, 5.985], [3.103636, 2.8215, 5.985], [0.0, 0.0, 0.0], [2.8215, 2.8215, 0.0], [0.0, 0.0, 3.99], [2.8215, 2.8215, 3.99], [2.8215, 0.0, 1.995], [0.0, 2.8215, 1.995], [2.8215, 0.0, 5.985], [0.0, 2.8215, 5.985]]}, "structure_after_relaxing_A": {"symbols": ["O", "O", "O", "O", "O", "O", "O", "O", "O", "O", "O", "O", "Ta", "Ta", "Ta", "Ta", "K", "K", "K", "K"], "cell": [[5.643, 0.0, 0.0], [0.0, 5.643, 0.0], [0.0, 0.0, 7.979833]], "positions": [[1.410542, 1.410984, 7.979311], [4.232042, 1.410516, 0.000522], [1.410958, 4.232484, 7.979311], [4.232458, 4.232016, 0.000522], [0.000791, -5.2e-05, 1.994958], [2.820709, 2.821448, 1.994958], [1.410542, 1.410984, 3.990439], [4.232042, 1.410516, 3.989395], [1.410958, 4.232484, 3.990439], [4.232458, 4.232016, 3.989395], [5.642209, 5.2e-05, 5.984875], [2.822291, 2.821552, 5.984875], [0.0, -0.0, 0.0], [2.8215, 2.8215, 0.0], [0.0, -0.0, 3.989917], [2.8215, 2.8215, 3.989917], [2.821659, -0.000217, 1.994958], [-0.000159, 2.821283, 1.994958], [2.821341, 0.000217, 5.984875], [0.000159, 2.821717, 5.984875]]}}], "superlattice": {"thicknesses_A": {"KTaO₃": 21.9, "Sr₀.₅Ca₀.₅Zr₀.₅Ti₀.₅O₃": 25.7}, "atoms_held": [1, 3, 6, 8, 11, 14, 17, 20, 23, 26, 29, 31, 34, 36, 39, 42, 45, 48, 51, 53, 56, 59, 63, 66, 70, 73, 76, 79, 82, 85, 89, 92, 95, 98, 102, 105, 108, 111, 115, 118], "structure_before_relaxing_A": {"symbols": ["O", "O", "O", "O", "O", "O", "O", "O", "O", "O", "O", "O", "O", "O", "O", "O", "O", "O", "O", "O", "O", "O", "O", "O", "O", "O", "O", "O", "O", "O", "O", "O", "O", "Ta", "Ta", "Ta", "Ta", "Ta", "Ta", "Ta", "Ta", "Ta", "Ta", "Ta", "K", "K", "K", "K", "K", "K", "K", "K", "K", "K", "K", "O", "O", "O", "O", "O", "O", "O", "O", "O", "O", "O", "O", "O", "O", "O", "O", "O", "O", "O", "O", "O", "O", "O", "O", "O", "O", "O", "O", "O", "O", "O", "O", "O", "O", "O", "O", "O", "O", "O", "Zr", "Zr", "Zr", "Ti", "Ti", "Ti", "Ti", "Ti", "Ti", "Ti", "Zr", "Zr", "Zr", "Sr", "Sr", "Sr", "Ca", "Ca", "Ca", "Sr", "Sr", "Sr", "Sr", "Ca", "Ca", "Ca"], "cell": [[5.643, 0.0, 0.0], [0.0, 5.643, 0.0], [-0.044258, 0.057372, 47.644328]], "positions": [[1.366283, 1.468356, 47.643806], [1.410542, 1.410984, 7.979311], [1.410542, 1.410984, 15.959144], [4.232042, 1.410516, 7.980355], [4.232042, 1.410516, 15.960188], [1.3667, 4.289856, 47.643806], [1.410958, 4.232484, 7.979311], [1.410958, 4.232484, 15.959144], [4.232458, 4.232016, 7.980355], [4.232458, 4.232016, 15.960188], [0.000791, 5.642948, 1.994958], [0.000791, 5.642948, 9.974791], [0.000791, 5.642948, 17.954624], [2.820709, 2.821448, 1.994958], [2.820709, 2.821448, 9.974791], [2.820709, 2.821448, 17.954624], [1.410542, 1.410984, 3.990439], [1.410542, 1.410984, 11.970272], [1.410542, 1.410984, 19.950105], [4.232042, 1.410516, 3.989395], [4.232042, 1.410516, 11.969228], [4.232042, 1.410516, 19.949061], [1.410958, 4.232484, 3.990439], [1.410958, 4.232484, 11.970272], [1.410958, 4.232484, 19.950105], [4.232458, 4.232016, 3.989395], [4.232458, 4.232016, 11.969228], [4.232458, 4.232016, 19.949061], [-0.000791, 5.643052, 5.984875], [-0.000791, 5.643052, 13.964708], [2.822291, 2.821552, 5.984875], [2.822291, 2.821552, 13.964708], [2.822291, 2.821552, 21.944541], [-0.0, -0.0, -0.0], [-0.0, 5.643, 7.979833], [-0.0, 5.643, 15.959666], [2.8215, 2.8215, 7.979833], [2.8215, 2.8215, 15.959666], [-0.0, 5.643, 3.989917], [-0.0, 5.643, 11.96975], [-0.0, 5.643, 19.949583], [2.8215, 2.8215, 3.989917], [2.8215, 2.8215, 11.96975], [2.8215, 2.8215, 19.949583], [2.821659, 5.642783, 1.994958], [2.821659, 5.642783, 9.974791], [2.821659, 5.642783, 17.954624], [-0.000159, 2.821283, 1.994958], [-0.000159, 2.821283, 9.974791], [-0.000159, 2.821283, 17.954624], [2.821341, 5.643217, 5.984875], [2.821341, 5.643217, 13.964708], [0.000159, 2.821717, 5.984875], [0.000159, 2.821717, 13.964708], [0.000159, 2.821717, 21.944541], [1.238556, 1.66844, 23.546132], [1.224938, 1.686093, 31.453759], [1.21132, 1.703746, 39.361386], [3.986135, 1.259656, 24.137424], [3.972517, 1.277309, 32.045051], [3.958899, 1.294962, 39.952678], [3.989539, 1.255243, 0.215977], [1.650057, 4.392171, 23.70547], [1.636439, 4.409824, 31.613097], [1.622821, 4.427477, 39.520724], [4.397636, 3.983386, 24.296762], [4.384018, 4.001039, 32.204389], [4.3704, 4.018692, 40.112016], [4.40104, 3.978973, 0.375315], [0.348599, 0.235926, 25.961119], [0.334981, 0.253579, 33.868746], [0.321363, 0.271232, 41.776373], [2.363258, 2.801101, 25.836196], [2.34964, 2.818754, 33.743823], [2.336022, 2.836407, 41.65145], [1.135467, 1.608483, 28.245474], [1.121849, 1.626136, 36.153101], [1.108231, 1.643789, 44.060728], [4.068818, 1.182088, 27.667623], [4.0552, 1.199741, 35.57525], [4.041582, 1.217394, 43.482877], [1.553755, 4.487391, 28.082898], [1.540137, 4.505044, 35.990525], [1.526519, 4.522697, 43.898152], [4.487106, 4.060996, 27.505047], [4.473488, 4.078649, 35.412674], [4.45987, 4.096302, 43.320301], [5.287593, 5.415901, 21.881775], [5.273975, 5.433554, 29.789402], [5.260357, 5.451207, 37.697029], [5.246739, 5.46886, 45.604656], [3.259316, 2.868378, 29.914325], [3.245698, 2.886031, 37.821952], [3.23208, 2.903684, 45.729579], [-0.003404, 5.647413, 23.921447], [-0.017022, 5.665066, 31.829074], [-0.03064, 5.682719, 39.736701], [2.818096, 2.825913, 23.921447], [2.804478, 2.843566, 31.829074], [2.79086, 2.861219, 39.736701], [2.8215, 2.8215, -0.0], [-0.010213, 5.65624, 27.875261], [-0.023831, 5.673893, 35.782888], [-0.037449, 5.691546, 43.690515], [2.811287, 2.83474, 27.875261], [2.797669, 2.852393, 35.782888], [2.784051, 2.870046, 43.690515], [2.844401, 5.504223, 25.895038], [2.830783, 5.521876, 33.802665], [2.817165, 5.539529, 41.710292], [5.615388, 2.645979, 25.909361], [5.60177, 2.663632, 33.816988], [5.588152, 2.681285, 41.724615], [2.791791, 0.147603, 21.947856], [2.778173, 0.165256, 29.855483], [2.764555, 0.182909, 37.76311], [2.750937, 0.200562, 45.670737], [0.007186, 3.023501, 29.841161], [-0.006432, 3.041154, 37.748788], [-0.02005, 3.058807, 45.656415]]}, "structure_after_relaxing_A": {"symbols": ["O", "O", "O", "O", "O", "O", "O", "O", "O", "O", "O", "O", "O", "O", "O", "O", "O", "O", "O", "O", "O", "O", "O", "O", "O", "O", "O", "O", "O", "O", "O", "O", "O", "Ta", "Ta", "Ta", "Ta", "Ta", "Ta", "Ta", "Ta", "Ta", "Ta", "Ta", "K", "K", "K", "K", "K", "K", "K", "K", "K", "K", "K", "O", "O", "O", "O", "O", "O", "O", "O", "O", "O", "O", "O", "O", "O", "O", "O", "O", "O", "O", "O", "O", "O", "O", "O", "O", "O", "O", "O", "O", "O", "O", "O", "O", "O", "O", "O", "O", "O", "O", "Zr", "Zr", "Zr", "Ti", "Ti", "Ti", "Ti", "Ti", "Ti", "Ti", "Zr", "Zr", "Zr", "Sr", "Sr", "Sr", "Ca", "Ca", "Ca", "Sr", "Sr", "Sr", "Sr", "Ca", "Ca", "Ca"], "cell": [[5.643, 0.0, 0.0], [0.0, 5.643, 0.0], [-0.044258, 0.057372, 47.644328]], "positions": [[1.312396, 1.46598, 47.394181], [1.410542, 1.410984, 7.979311], [1.406726, 1.410361, 15.941192], [4.232042, 1.410516, 7.980355], [4.232389, 1.410859, 15.964559], [1.371064, 4.257036, 47.47708], [1.410958, 4.232484, 7.979311], [1.407183, 4.234141, 15.945528], [4.232458, 4.232016, 7.980355], [4.231611, 4.233849, 15.968732], [0.072264, 5.655538, 1.97497], [0.000791, 5.642948, 9.974791], [0.035135, 5.648511, 17.942003], [2.76613, 2.79573, 1.985197], [2.820709, 2.821448, 9.974791], [2.777397, 2.812833, 17.942966], [1.411959, 1.411064, 4.005414], [1.410542, 1.410984, 11.970272], [1.432229, 1.379303, 20.039208], [4.242025, 1.41198, 3.963405], [4.232042, 1.410516, 11.969228], [4.214967, 1.393331, 19.899882], [1.41449, 4.23817, 3.991407], [1.410958, 4.232484, 11.970272], [1.427072, 4.253102, 20.013548], [4.238154, 4.239534, 3.951756], [4.232458, 4.232016, 11.969228], [4.216205, 4.246551, 19.874001], [-0.006559, 5.640281, 5.979499], [-0.000791, 5.643052, 13.964708], [2.833391, 2.82473, 5.982101], [2.822291, 2.821552, 13.964708], [2.960137, 2.832143, 21.893398], [-0.015847, 0.076861, 0.011759], [0.0, 5.643, 7.979833], [0.007772, 5.651336, 15.941317], [2.8215, 2.8215, 7.979833], [2.823773, 2.828961, 15.965909], [0.00403, 5.651934, 3.998118], [0.0, 5.643, 11.96975], [0.000905, 5.673592, 19.919944], [2.817059, 2.828849, 3.955451], [2.8215, 2.8215, 11.96975], [2.846612, 2.862742, 19.974346], [2.823754, 5.672368, 1.985514], [2.821659, 5.642783, 9.974791], [2.823825, 5.657256, 17.922168], [0.006236, 2.840705, 1.978614], [-0.000159, 2.821283, 9.974791], [0.006347, 2.834145, 17.937378], [2.824602, 5.645028, 5.980238], [2.821341, 5.643217, 13.964708], [1.5e-05, 2.824371, 5.979121], [0.000159, 2.821717, 13.964708], [0.005756, 2.827753, 21.98945], [1.434727, 1.49713, 23.747411], [1.224938, 1.686093, 31.453759], [1.206455, 1.702629, 39.366342], [4.112765, 1.322922, 24.116891], [3.972517, 1.277309, 32.045051], [3.948048, 1.285767, 39.944068], [4.224087, 1.376841, -0.025609], [1.684534, 4.35468, 23.784521], [1.636439, 4.409824, 31.613097], [1.622879, 4.429566, 39.539082], [4.374289, 4.020656, 24.296508], [4.384018, 4.001039, 32.204389], [4.372022, 4.013923, 40.12881], [4.224388, 4.202557, 0.088648], [0.337353, 0.207428, 25.994738], [0.334981, 0.253579, 33.868746], [0.284239, 0.285687, 41.797213], [2.385359, 2.794563, 25.86881], [2.34964, 2.818754, 33.743823], [2.344957, 2.816129, 41.662495], [1.139141, 1.603312, 28.259121], [1.121849, 1.626136, 36.153101], [1.04411, 1.686003, 44.070058], [4.072199, 1.180358, 27.679491], [4.0552, 1.199741, 35.57525], [3.998733, 1.19316, 43.565421], [1.558836, 4.483257, 28.107386], [1.540137, 4.505044, 35.990525], [1.549199, 4.571731, 43.848872], [4.49553, 4.047429, 27.527048], [4.473488, 4.078649, 35.412674], [4.461351, 4.091687, 43.392291], [5.456737, 5.601588, 21.869218], [5.26672, 5.427492, 29.800322], [5.260357, 5.451207, 37.697029], [5.360711, 5.476476, 45.676323], [3.267349, 2.864339, 29.92714], [3.245698, 2.886031, 37.821952], [3.089557, 2.931935, 45.742163], [0.018394, 5.577242, 23.967222], [-0.017022, 5.665066, 31.829074], [-0.031819, 5.68794, 39.738482], [2.771306, 2.776574, 23.991557], [2.804478, 2.843566, 31.829074], [2.796221, 2.859604, 39.74344], [2.852152, 2.948908, 0.033928], [-0.01108, 5.651239, 27.892762], [-0.023831, 5.673893, 35.782888], [-0.021621, 5.677443, 43.702805], [2.815914, 2.842236, 27.903012], [2.797669, 2.852393, 35.782888], [2.751799, 2.844766, 43.712669], [2.847083, 5.532167, 25.879761], [2.830783, 5.521876, 33.802665], [2.82168, 5.536336, 41.729517], [5.591823, 2.614698, 25.915946], [5.60177, 2.663632, 33.816988], [5.591761, 2.691439, 41.769596], [2.826608, 0.06861, 21.975916], [2.779602, 0.168443, 29.862496], [2.764555, 0.182909, 37.76311], [2.77411, 0.12951, 45.727799], [0.010512, 3.024574, 29.843227], [-0.006432, 3.041154, 37.748788], [-0.093351, 3.016863, 45.775753]]}}, "run_times": ["r²SCAN relaxation of a strained layer in the DFT code, 4 runs (20 atoms): 20 to 63 s each on 16 vCPUs (AMD EPYC, Intel Xeon).", "r²SCAN bands and permittivity of a strained layer in the DFT code, 2 runs (20 atoms): 50 to 92 s each on 16 vCPUs (AMD EPYC).", "r²SCAN, HSE06, dielectric-dependent hybrid and spin–orbit levels of a strained layer in the DFT code, 2 runs (20 atoms): 105 to 143 s each on 16 vCPUs (AMD EPYC).", "r²SCAN relaxation of the superlattice (120 atoms): 241 s on 16 vCPUs (AMD EPYC)."]}